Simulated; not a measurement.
{"formula": "C28H12F4I2N2", "space_group": "P-1", "property": "orbital make-up of the electronic states", "method": {"name": "r²SCAN+rVV10, with Löwdin's projections of the states", "program": "our DFT code", "known_error": "In our tests on 61 crystals, our DFT code and VASP agreed within 0.05 eV on a centre and 1 point on a share nine times in ten, but another choice of orbitals often changes a share by 10 to 60% of itself, and typically moves a centre by 0.1 eV, or by 0.3 for an early metal's d and 0.7 for a metal's p."}, "notes": ["Our DFT code projects the states on free atoms' orbitals, made orthogonal by Löwdin's method, and our own script averages over energy, so counts and shares are approximate.", "A shell's centre is the mean energy of the middle 80% of its filled states, over all its element's atoms, and its marks are the means around their 10% and 90% points. Its count includes its share of the bonds, so a formally empty shell has one too.", "Energies are from the valence-band top, and states are counted down to −12 eV. A shell may have gaps between its marks, so its centre is a mean and needn't be a level. Weight in a distant band can pull a mark far out, and the centre too.", "The shares of the highest filled and the lowest empty state are means over any states that are degenerate with them. Those within 0.3 eV can differ, since a flatter band nearby can outweigh that state.", "The rest of the states lies in shells that aren't named, such as most elements' outer s, or in no orbital, as between the atoms.", "These states are calculated without spin–orbit coupling, which would split I 5p."], "caution": "Some of these results are doubtful; see the notes after them.", "structure": {"cell": {"a": 3.951, "b": 7.274, "c": 19.932, "alpha": 80.95, "beta": 84.55, "gamma": 82.56}, "sites": [["C", "2i", 0.0154, 0.0348, 0.0287], ["C", "2i", 0.0233, 0.0467, 0.2045], ["C", "2i", 0.0473, 0.0961, 0.0812], ["C", "2i", 0.0949, 0.1579, 0.1426], ["C", "2i", 0.199, 0.2497, 0.2676], ["C", "2i", 0.2249, 0.3319, 0.144], ["C", "2i", 0.2793, 0.377, 0.2088], ["C", "2i", 0.3008, 0.4578, 0.085], ["C", "2i", 0.3451, 0.3698, 0.5502], ["C", "2i", 0.4107, 0.5464, 0.2128], ["C", "2i", 0.4298, 0.6211, 0.0902], ["C", "2i", 0.4147, 0.3358, 0.4834], ["C", "2i", 0.4316, 0.5368, 0.5653], ["C", "2i", 0.4854, 0.6654, 0.1542], ["H", "2i", 0.0754, 0.0862, 0.7943], ["H", "2i", 0.2404, 0.28, 0.3176], ["H", "2i", 0.2528, 0.4251, 0.0358], ["H", "2i", 0.4502, 0.5801, 0.2624], ["H", "2i", 0.4874, 0.7188, 0.045], ["H", "2i", 0.4137, 0.2044, 0.8437], ["N", "2i", 0.074, 0.0916, 0.2653], ["I", "2i", 0.1458, 0.1705, 0.6262], ["F", "2i", 0.3314, 0.1805, 0.4643], ["F", "2i", 0.3699, 0.5785, 0.629]], "relaxed_in": "r²SCAN+rVV10", "starting_structure": "a measured one from the Crystallography Open Database"}, "values": {"filled_shells": {"C 2p": {"electrons_per_atom": 2.7, "centre_eV": -5.36, "lower_mark_eV": -10.0, "upper_mark_eV": -1.4}, "H 1s": {"electrons_per_atom": 0.7, "centre_eV": -6.31, "lower_mark_eV": -10.0, "upper_mark_eV": -3.6}, "N 2p": {"electrons_per_atom": 3.3, "centre_eV": -4.0, "lower_mark_eV": -8.2, "upper_mark_eV": -1.3}, "I 5p": {"electrons_per_atom": 4.8, "centre_eV": -1.66, "lower_mark_eV": -4.7, "upper_mark_eV": -0.3}, "F 2p": {"electrons_per_atom": 5.2, "centre_eV": -6.41, "lower_mark_eV": -9.6, "upper_mark_eV": -3.6}}, "shares_within_0.3_eV_of_the_valence_band_top_percent": {"I 5p": 52, "C 2p": 43, "F 2p": 3, "N 2p": 1, "the rest": 1}, "shares_within_0.3_eV_of_the_conduction_band_bottom_percent": {"C 2p": 96, "N 2p": 2, "the rest": 2}, "shares_of_the_highest_filled_state_percent": {"I 5p": 81, "C 2p": 16, "F 2p": 2, "the rest": 1}, "shares_of_the_lowest_empty_state_percent": {"C 2p": 95, "N 2p": 3, "the rest": 2}}, "ground_state": {"method": "r²SCAN+rVV10", "program": "our DFT code", "energy_above_hull_meV_per_atom": 401, "magnetic_order": "none"}, "notes_on_the_results": {"notes": ["What a shell has below the lowest energy that is counted, as in the 2s bands of N, O and F, is left out, so its count can be short. That limit may run through a band here, so the marks and centres of C 2p may depend on it.", "The remaining notes are on the crystal's structure and ground state.", "Its volume ends 7% smaller than in the measured structure from which it began. The calculation leaves out thermal and zero-point expansion.", "In our tests on crystals of molecules, so narrow a gap in r²SCAN+rVV10 was typically 25 to 40% narrower than HSE06's, which may itself be too narrow."]}, "run_times": {"this_property": ["Our DFT code, r²SCAN+rVV10 single point with density of states (48 atoms, 84 k-points, 336-point k-mesh for the density of states): 1.7 min on 16 vCPUs (AMD EPYC)."]}}